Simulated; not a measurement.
{"series": "C2H4* → CH2CH* + H* on Al₃Sc(111)", "what_changes": "the layer that covers the face", "about": "These values are gathered from the members' own records, and the series may have further members that aren't given here. A pair of members is compared in the methods that have both. The methods disagree on it if two put it in opposite orders, each by more than any stated margin, and it's otherwise too close to tell if one is within that margin. Signs are counted likewise. A percentage is null where the mean size is within the margin. Agreement between methods doesn't show that they're right.", "quantities": [{"quantity": "the top above the free molecule, in eV", "methods_and_checks": ["Plane-wave PAW DFT. rev-vdW-DF2 made the structures and vibrations, from starts that learned potentials proposed, and r²SCAN+rVV10, optB88-vdW and RPBE are single points on those structures. optB88-vdW is close kin to rev-vdW-DF2, so their agreement shows little. RPBE has no dispersion, so it binds large fragments too weakly, to the slab and to each other. A star marks what is adsorbed. Energies are electronic, with no zero-point energy unless they say so. PET-MAD ran with D3 dispersion. A covered cell keeps its whole layer, and no barrier to getting through that is counted. Against 15 barriers of small molecules on Ru, Rh, Ir and NiAl, derived from measurements (three are those of functionals that match molecular beams, one of them RPBE), the mean absolute error was 0.41 eV (46% of the mean size) in rev-vdW-DF2, 0.50 (55%) in r²SCAN+rVV10, 0.35 (39%) in optB88-vdW and 0.16 (18%) in RPBE. On average rev-vdW-DF2 put the 7 from the gas 0.56 eV (77%) too low, the 5 splittings on the surface 0.29 eV (31%) too low and the 3 recombinations 0.28 eV (22%) too high. In rev-vdW-DF2, 29 differences between them of over 0.2 eV (0.87 on average) were 58% off, and 86% had the right sign. So rev-vdW-DF2 missed our pass mark (0.2 eV and 25%, with differences under 50% off and 85% right in sign). RPBE met it. Trends between faces are barely tested. No measured case had a halogen, a precursor or a large ligand, or was on Mo or a silicide. That check is of clean faces. Among spectators only two values were checked, water's binding among O on Ru and CO's barrier to burning among O on Rh (with 0.44 of a layer, against the measured 0.5), and the mean absolute error was 0.18 eV (20% of the mean size) in rev-vdW-DF2, 0.33 (37%) in r²SCAN+rVV10, 0.18 (21%) in optB88-vdW and 0.27 (30%) in RPBE. These are too few for a pass."], "members": [{"member": "none", "rev-vdW-DF2": 0.02, "r²SCAN+rVV10": -0.05, "optB88-vdW": 0.06, "RPBE": 0.83}, {"member": "N*, 16 in the cell, or 13.8 a nm²", "note": "Its own record lists doubts. ", "r²SCAN+rVV10": 0.01, "optB88-vdW": 0.44, "RPBE": 1.61}]}]}